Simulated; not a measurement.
{"formula": "Ca2BiNiO6", "space_group": "P2_1/m", "property": "band gap", "method": {"name": "HSE06, without phonons or spin–orbit coupling", "program": "dft", "known_error": "In our tests on 44 magnetic insulators of 3d metals, HSE06 missed the measured gap, mostly an edge of absorption, by 0.7 eV on average, and was usually too wide."}, "notes": ["Those differ slightly, which adds to the error of any difference between the runs, and can by itself fail a check.", "The least direct gap is taken within one spin.", "Spin–orbit coupling, which is left out, may narrow or close this gap.", "In our tests on 266 insulators with bismuth, it took 0.45 eV off the gap in the median, and up to 1.7.", "HSE06's band edges were sought on its k-mesh, at points where the ground state's bands lie at or near their edges, and where its own levels pointed to a narrower gap. So a place that symmetry doesn't fix is usually taken from those bands, and is only rough.", "HSE06 can hold up moments and open a false gap in a compound that is really a metal, as many with one d electron or a mixed valence are.", "HSE06 with spin–orbit coupling isn't set up here for magnets.", "Coordinates of k are in the reciprocal axes of the conventional cell.", "The remaining notes are on the crystal's structure and ground state.", "r²SCAN+U can choose the wrong magnetic order, or give one to a crystal that really has none."], "caution": "The crystal's structure or ground state is in some doubt; see the notes after the results.", "structure": {"cell": {"a": 5.423, "b": 7.89, "c": 5.718, "beta": 91.7}, "sites": [["Ca", "2e", 0.0182, 0.25, 0.4174], ["Ca", "2e", 0.4759, 0.25, 0.9473], ["Ni", "2a", 0, 0, 0], ["Bi", "2d", 0.5, 0, 0.5], ["O", "2e", 0.6187, 0.25, 0.5421], ["O", "2e", 0.9012, 0.25, 0.0275], ["O", "4f", 0.1984, 0.0539, 0.6984], ["O", "4f", 0.2936, 0.0563, 0.1921]], "relaxed_in": "r²SCAN+U (U = 2.4 eV on Ni)", "starting_structure": "a guess, made by putting other elements into a known structure and scaling its cell"}, "values": {"band_gap_eV": 0.31, "gap_type": "indirect", "valence_top_at": "Γ", "conduction_bottom_at": "zone-boundary point k = (0.5, 0, 0)", "least_direct_gap_eV": 0.69, "least_direct_gap_at": "near k = (0.17, 0, 0.1)", "band_gap_with_spin_orbit_eV": null, "sizes_of_the_largest_moments_within_atomic_spheres_μB": {"Ni": 1.21, "O": 0.24}}, "ground_state": {"method": "r²SCAN+U", "program": "dft", "energy_above_hull_meV_per_atom": 82, "band_gap_eV": 0.0, "band_gap_with_spin_orbit_eV": 0.0, "magnetic_order": "ferromagnetic"}, "notes_on_the_results": {"notes": ["Both edges belong to the majority spin.", "The remaining notes are on the crystal's structure and ground state.", "Another structure of this formula, one from the Materials Project in space group C2/m, lies 11 meV per atom below the crystal.", "The crystal comes out as a metal with its U, which suits insulators: a U favours moments, and an order of charges or orbitals that would open a gap can be missed."]}, "run_times": {"this_property": ["HSE06 single point with band energies, 2 runs (20 atoms, 64 k-points, spin-polarised): 2.9 min (bands at 2 k-points) and 3.2 min (bands at 10 k-points) on 16 vCPUs (AMD EPYC).", "PBEsol+U single point, 2 runs (20 atoms, 12 k-points, spin-polarised): 8 to 12 s each on 4 vCPUs (AMD EPYC).", "PBEsol+U search for the lowest filling of the orbitals (20 atoms, 12 k-points, spin-polarised, light settings): 12 s on 4 vCPUs (AMD EPYC).", "HSE06 single point with band energies (20 atoms, 64 k-points, bands at 2 k-points, spin-polarised): 8.9 min on 16 vCPUs (AMD EPYC).", "Together these used 4.0 vCPU-hours."]}}